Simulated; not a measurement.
{"formula": "ZrTiCu4", "space_group": "P4/mmm", "property": "magnetic moments under pressure", "method": {"name": "r²SCAN, from cells of slightly less and more volume with the shape and atoms relaxed, at 0 K", "program": "dft", "known_error": "In our tests of r²SCAN on three strongly magnetic metals, the net moment's fall with pressure was within 12% of the measured one in two of them, but three times too small in YFe₂, and in 29 crystals whose d ln m/d ln V was 1 or more, another meta-GGA found no magnetic order in half, and typically differed by a factor of two in the rest."}, "notes": ["The remaining notes are on the crystal's structure and ground state.", "r²SCAN can give a metal moments that are too large, or that the real one lacks, and can choose the wrong order."], "caution": "The crystal's structure or ground state is in some doubt; see the notes after the results.", "structure": {"cell": {"a": 3.193, "c": 8.366}, "sites": [["Zr", "1a", 0, 0, 0], ["Ti", "1d", 0.5, 0.5, 0.5], ["Cu", "2g", 0, 0, 0.3359], ["Cu", "2h", 0.5, 0.5, 0.1933]], "relaxed_in": "r²SCAN", "starting_structure": "a calculated one from the Alexandria database"}, "values": {"log_moment_slope_with_log_volume": 3.75, "hydrostatic_bulk_modulus_GPa": 141}, "ground_state": {"method": "r²SCAN", "program": "dft", "energy_above_hull_meV_per_atom": 63, "magnetic_order": "ferromagnetic", "kind_of_order_is_decided_in_this_method": false}, "notes_on_the_results": {"notes": ["With 2% less and more volume (steps of 0.02 in ln V), and the shape and atoms relaxed, in the same magnetic order, the pressure changes by +2.96 and −2.69 GPa, which is a bulk modulus of 141 GPa. Each 1% of volume changes a by 0.36% and c by 0.27%.", "The integral of the spin density's size, which is 0.16 μB per atom, changes by −6.69% when squeezed and by +8.31% when stretched, so d ln m/d ln V is 3.75. The net moment changes by +0.012 and −0.019 μB per formula unit.", "The remaining notes are on the crystal's structure and ground state.", "The magnetic order is undecided, since the lowest states are too close to rank with confidence."]}, "run_times": {"this_property": ["r²SCAN relaxation in a fixed cell, 7 runs (6 atoms, 968 k-points, spin-polarised): from 12 s (1 step) to 24 s (3 steps) on 16 vCPUs (Intel Xeon), summing to 2.1 min."]}}